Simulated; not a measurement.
{"formula": "MgBe2N2", "space_group": "P-3m1", "property": "elastic stiffness", "method": {"name": "r²SCAN, from the stresses under strains of about 1% with the atoms relaxed, at 0 K", "program": "dft", "known_error": "In our tests of r²SCAN on semiconductors and insulators without moments, the bulk modulus was typically 6% from the measured one (167 crystals), and the shear modulus 4%, mostly too high (57)."}, "notes": ["The constants are the independent ones, in Voigt's notation, with x along a and y in the plane of a and b.", "The first three moduli are a polycrystal's, as Hill's means of Reuss's and Voigt's bounds, and they give the sound speeds and the Debye temperature. The hydrostatic bulk modulus is a single crystal's, in the limit of zero pressure. The minimum conductivity is Cahill's estimate of what vibrations alone would carry in the same solid fully disordered, at high temperature, and isn't the crystal's.", "An elastically stable crystal can still have unstable vibrations.", "The remaining notes are on the crystal's structure and ground state.", "The gap in r²SCAN is typically 20 to 30% too narrow, by our tests."], "structure": {"cell": {"a": 2.939, "c": 5.06}, "sites": [["Mg", "1a", 0, 0, 0], ["Be", "2d", "1/3", "2/3", 0.3721], ["N", "2d", "1/3", "2/3", 0.7226]], "relaxed_in": "r²SCAN", "starting_structure": "a measured one from the Crystallography Open Database"}, "values": {"bulk_modulus_GPa": 198, "shear_modulus_GPa": 182, "young_modulus_GPa": 418, "poisson_ratio": 0.15, "elastically_stable": true, "elastic_constants_GPa": {"C11": 465, "C12": 66.2, "C13": 70.0, "C33": 440, "C44": 171, "C14": -38.3}, "density_g_per_cm3": 3.09, "hydrostatic_bulk_modulus_GPa": 198, "bulk_modulus_bounds_GPa": [198, 198], "shear_modulus_bounds_GPa": [178, 186], "universal_anisotropy_index": 0.21, "bulk_over_shear_modulus": 1.09, "young_moduli_along_x_y_z_GPa": [436, 436, 422], "linear_compressibilities_along_x_y_z_per_TPa": [1.65, 1.65, 1.75], "longitudinal_sound_speed_km_per_s": 12.0, "transverse_sound_speed_km_per_s": 7.68, "mean_sound_speed_km_per_s": 8.44, "debye_temperature_K": 1279, "minimum_lattice_thermal_conductivity_W_per_m_K": 3.9}, "ground_state": {"method": "r²SCAN", "program": "dft", "energy_above_hull_meV_per_atom": 0, "magnetic_order": "none"}, "run_times": {"this_property": ["r²SCAN relaxation in a fixed cell for the elastic constants, 4 runs (5 atoms, 576 k-points, 3 steps): 7 s each on 4 vCPUs (AMD EPYC), summing to 28 s."]}}